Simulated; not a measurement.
{"formula": "AgHgVO4", "space_group": "C2", "property": "second-order optical susceptibility", "method": {"name": "r²SCAN perturbation theory to third order, for the electrons at low frequency with the ions held", "program": "The DFT code, with our own scripts for the figures over directions", "known_error": "In our tests on 17 crystals with gaps over 1.5 eV in r²SCAN, a main entry was typically 15% from the one measured with infrared light and at worst 3 times it, in NaNO₂, and small entries were far rougher."}, "notes": ["The response has local fields but no excitons, and keeps r²SCAN's own gap, which is about 1.7 eV on its k-mesh, though a mesh can miss the band edges.", "d is half of χ⁽²⁾, in Voigt's notation with x along a, y along b and z normal to both. Symmetry, and Kleinman's at low frequency, gives the entries that aren't listed, and all change sign in the inverted crystal.", "A powder's d is Kurtz and Perry's root mean square over orientations, which ignores phase matching. The largest d is a size, without its sign.", "The tests that give the known error had no compound of Hg.", "The values leave out spin–orbit coupling.", "The remaining notes are on the crystal's structure and ground state.", "A real form can lie above another if it is made at high pressure or temperature. DFT can also misrank two forms, as r²SCAN puts rutile above anatase, and hcp Co above bcc.", "r²SCAN puts Cu's and Ag's filled d levels too high, so such a compound's gap is typically 0.8 to 1.5 eV too narrow, and can close."], "caution": "Some of these results are doubtful; see the notes after them.", "values": {"powder_d_pm_per_V": 6.8, "largest_d_with_pump_and_harmonic_polarised_alike_pm_per_V": 10.6, "light_polarised_for_that_d": "along b", "d_pm_per_V": {"d22": -10.6, "d23": 7.31, "d16": 5.94, "d14": -0.98}, "refractive_indices_for_light_polarised": {"at θ = 68° from z and φ = 180° from x": 2.202, "along b": 2.203, "at θ = 22° from z and φ = 0° from x": 2.332}, "miller_ratio_pm_per_V": 0.103}, "structure": {"cell": {"a": 10.321, "b": 5.438, "c": 7.158, "beta": 98.43}, "sites": [["Ag", "4c", 0.1331, 0, 0.2173], ["Hg", "2a", 0, 0.5253, 0], ["Hg", "2b", 0, 0.4858, 0.5], ["V", "4c", 0.187, 0.9894, 0.7283], ["O", "4c", 0.1355, 0.1364, 0.5239], ["O", "4c", 0.117, 0.1157, 0.9029], ["O", "4c", 0.1379, 0.5419, 0.2328], ["O", "4c", 0.1434, 0.6827, 0.7146]], "relaxed_in": "r²SCAN", "starting_structure": "a measured one from the Crystallography Open Database"}, "ground_state": {"method": "r²SCAN", "program": "dft", "energy_above_hull_meV_per_atom": 28, "magnetic_order": "none"}, "notes_on_the_results": {"notes": ["Miller's ratio is the powder's d over the cube of the mean linear susceptibility. The run bounds its own numerical error at 0.05 pm/V in an entry of d.", "A polar vibration, at 12i cm⁻¹, is too near zero to tell whether the crystal would distort.", "The remaining notes are on the crystal's structure and ground state.", "The crystal lies 28 meV per atom above another structure of this formula, one from our own calculations in space group P-1."]}, "run_times": {"this_property": ["r²SCAN DFPT Raman tensors and χ⁽²⁾ with their ground state (14 atoms, 100 k-points, further k-points of its own for the field's response): 2.1 min on 16 vCPUs (Intel Xeon)."]}}